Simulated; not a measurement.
{"formula": "LaCoNiP2", "space_group": "I-4m2", "property": "relaxed structure and formation energy", "method": {"name": "r²SCAN", "program": "dft", "known_error": "On magnetic metals in our tests, it missed measured formation enthalpies by 0.08 eV per atom and volumes by 2% on average. Its competing phases and elements may have used one too. Put on one zero, their energies agreed within 0.13 meV per atom in nine of ten, but about one magnetic run in fifty ended in another state."}, "notes": ["A learned potential took the relaxation's first steps, and DFT finished it. No distortion of lower symmetry was looked for, except any that an order of spins or orbitals brings, so the crystal may be unstable against one.", "The hull is built from a list of measured and predicted phases of these elements, in the same method. Most of those were relaxed by a learned potential and then loosely by DFT, which in a few left the potential's cell as it was.", "In our tests the cohesive energies of 22 transition metals missed by 0.4 eV per atom on average, and a compound carries its elements' errors in proportion.", "The states at the Fermi level are averaged over about 0.1 eV.", "Our list of phases has no other structure of this formula, so none was compared.", "r²SCAN puts the magnetic metals Cr, Fe and Co too low in energy beside many of their compounds, so one that has been made can seem unstable, most of all where that element is among its competing phases. In our tests, the formation energies of CoSb, Co₂P, Zr₂Co, HfCo₂, FeGe, FeSi and Cr₃Si lay about 0.1 to 0.2 eV per atom above measured ones, but those of Pt's alloys with Cr or Fe (CrPt₃, FePt, FePt₃ and Fe₃Pt) lay about as far below.", "r²SCAN can give a metal moments that are too large, or that the real one lacks, and can choose the wrong order."], "values": {"formation_energy_eV_per_atom": -1.037, "energy_above_hull_meV_per_atom": 10, "cohesive_energy_eV_per_atom": 5.05, "band_gap_eV": 0.0, "states_at_fermi_level_per_eV_per_atom": 0.42, "unenhanced_sommerfeld_coefficient_mJ_per_K2_per_mol_of_atoms": 0.99, "density_g_per_cm3": 6.56, "volume_Å3_per_atom": 16.13, "magnetic_order": "ferromagnetic", "kind_of_order_is_decided_in_this_method": true, "net_moment_μB_per_formula_unit": 1.72, "dimensions_of_bonding": 3, "is_polar": false, "nearest_neighbours_Å": {"Co–P": 2.24, "Ni–P": 2.24, "La–P": 3.14}, "neighbours": {"La": "8 P at 3.14 Å, 4 Co at 3.37 Å, 4 Ni at 3.37 Å and 4 La at 3.81 Å [LaP₈ cube; 2 more P at 3.95 Å]", "Co": "4 P at 2.24 Å, 4 Ni at 2.69 Å and 4 La at 3.37 Å [CoP₄ tetrahedron, angles 106 to 117°]", "Ni": "4 P at 2.24 Å, 4 Co at 2.69 Å and 4 La at 3.37 Å [NiP₄ tetrahedron, angles 106 to 117°]", "P": "2 Co at 2.24 Å, 2 Ni at 2.24 Å and 4 La at 3.14 Å"}, "shortest_distances_of_other_pairs_Å": {"Co–Co": 3.81, "Ni–Ni": 3.81}, "lowest_mixture_of_other_formulas": [{"formula": "LaCo2P2", "space_group": "I4/mmm", "share_of_atoms": 0.4, "formation_energy_eV_per_atom": -1.01, "structure_is_from": "the Materials Project"}, {"formula": "LaNi5P3", "space_group": "Cmcm", "share_of_atoms": 0.36, "formation_energy_eV_per_atom": -0.864, "structure_is_from": "the Materials Project"}, {"formula": "LaP", "space_group": "Fm-3m", "share_of_atoms": 0.16, "formation_energy_eV_per_atom": -1.823, "structure_is_from": "the Materials Project"}, {"formula": "CoP", "space_group": "Pnma", "share_of_atoms": 0.08, "formation_energy_eV_per_atom": -0.505, "structure_is_from": "the Materials Project"}], "energy_above_that_mixture_meV_per_atom": 10}, "structure": {"cell": {"a": 3.809, "c": 11.115}, "sites": [["La", "2a", 0, 0, 0], ["Co", "2c", 0, 0.5, 0.25], ["Ni", "2d", 0, 0.5, 0.75], ["P", "4e", 0, 0, 0.3554]], "relaxed_in": "r²SCAN", "before_relaxation": {"source": "a calculated one from the Alexandria database", "space_group": "I-4m2", "cell": {"a": 3.844, "c": 10.911}, "sites": [["La", "2a", 0, 0, 0], ["Co", "2c", 0, 0.5, 0.25], ["Ni", "2d", 0, 0.5, 0.75], ["P", "4e", 0, 0, 0.3564]]}}, "notes_on_the_results": {"notes": ["Through its 8 P, La shares faces with 4 La, edges with 4 La, 4 Co and 4 Ni, and corners with 8 Co and 8 Ni. Through its 4 P, Co shares edges with 4 La and 4 Ni, and corners with 8 La and 4 Co (Co–P–Co 117°). Through its 4 P, Ni shares edges with 4 La and 4 Co, and corners with 8 La and 4 Ni (Ni–P–Ni 117°).", "The formation energy is relative to double hcp La, ferromagnetic fcc Co (lower in r²SCAN than its usual form), ferromagnetic fcc Ni and black P (measured enthalpies usually start from red P or else from white P, which lies higher)."]}, "run_times": {"relaxation_and_ground_state": ["The learned potential PET-OMat, first guess at the structure, which DFT may not use (5 atoms): 8 s on 4 vCPUs (AMD EPYC).", "r²SCAN single point, 7 runs: from 8 s (5 atoms, 576 k-points, light settings) to 42 s (10 atoms, 288 k-points, spin-polarised, light settings) on 4 vCPUs (AMD EPYC), summing to 2.4 min.", "r²SCAN single point, 3 runs (spin-polarised): from 15 s (10 atoms, 600 k-points) to 30 s (20 atoms, 144 k-points, light settings) on 16 vCPUs (AMD EPYC), summing to 62 s.", "r²SCAN relaxation (5 atoms, 512 k-points, spin-polarised, 6 steps): 26 s on 4 vCPUs (AMD EPYC).", "r²SCAN relaxation, 2 runs (spin-polarised): 15 s (5 atoms, 1,125 k-points, 4 steps) and 34 s (10 atoms, 600 k-points, 6 steps) on 16 vCPUs (AMD EPYC).", "r²SCAN single point (5 atoms, 576 k-points, spin-polarised, light settings): 25 s on 4 vCPUs (AMD EPYC).", "r²SCAN single point with band energies (5 atoms, 1,200 k-points, bands at 256 k-points, spin-polarised): 19 s on 16 vCPUs (Intel Xeon).", "Together these used 48 vCPU-minutes."]}}